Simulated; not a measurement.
{"material": "amorphous SiO₂/largely crystalline HfO₂ with an oxide layer of 75% Lu and 25% Dy", "family": "dipole layers between amorphous silica and largely crystalline hafnia", "design": {"dopant": "Dy", "codopant": "Lu", "share": 75}, "added_cations_1e14_per_cm2": {"Dy": 1.81, "Lu": 5.44}, "method": "Learned potentials made this structure. NEP89 quenched the two films, and PET-MAD relaxed them, and then, with every mass set to 25 u, melted the middle of the stack at 5000 K, held it at 3200 K for 4.5 ps, cooled it to 1400 K in 9 ps and then to 100 K, and relaxed it. r²SCAN in our DFT code at 500 eV (PAW, Γ point, dipole correction) then relaxed it for up to 12 steps, towards 0.12 eV/Å. Atoms tagged 0 stayed where the potentials put them, and those tagged 2 moved as one body. The undoped stacks' and crystalline oxides' values were calculated beforehand in our DFT code, with the same PAW files. A threshold shift is the vacuum step of a blank, which is the same stack with a layer of HfO₂, less this stack's. The learned potential is poor for open 4f shells, so it melted Y in place of Dy, and only the DFT relaxation tells the two apart. There Dy is trivalent, with its 4f electrons held in the core, so their levels are left out of the gap.", "check_against_measurements": "This method missed its check: for six elements, differences between mean shifts were 0.32 V off, where 0.25 was allowed and predicting no change gives 0.44. That supports a large change's direction, and not its size. The other quantities are unchecked. Measured with Dy alone, in other stacks: about −0.25 V from a 1 nm cap, of which an unknown share reached the interface (Van Elshocht et al., Journal of Vacuum Science and Technology B 27, 209, 2009). No measured shift was compared for Lu.", "limits": "There is no silicon channel, gate metal or fixed charge, and the layer was put at the interface by hand. The potentials have no explicit long-range electrostatics. PET-MAD's energies favour large dipoles more than r²SCAN's do, so it probably exaggerates differences between layers. The slab's free faces can set its gap. The melt's height is fixed by an assumed volume for each oxide, which the added thickness mostly repeats.", "note": "This is one small glass. Its step scatters from glass to glass by 0.6 to 1.2 V, depending on the layer, so only the mean of many is a prediction. A state's shares are as our DFT code divides it among the atoms, and another division would give other shares.", "caution": "Some of these results are doubtful; see the notes after them.", "zero_of_the_shifts": "The blank only adds HfO₂ to HfO₂, which should shift nothing, yet its vacuum step lies 0.26 ± 0.05 V from that of the stack with no layer, for an unknown cause. So the zero of these shifts is unsure by about that much, and those from the blank were mostly more negative than the measured ones.", "threshold_shift_of_all_cells_V": {"mean": -0.384, "standard_error": 0.072, "cells": 127, "mean_from_the_stack_with_no_layer": -0.117}, "r2SCAN": {"vacuum_step_hafnia_less_silica_eV": -1.268, "slab_gap_eV": 4.103, "highest_filled_state_shares": {"O": 0.95, "Si": 0.0, "Hf": 0.05, "Lu": 0.0, "Dy": 0.0}, "lowest_empty_state_shares": {"O": 0.45, "Si": 0.01, "Hf": 0.49, "Lu": 0.03, "Dy": 0.01}, "threshold_shift_V": -0.35, "largest_force_left_eV_per_angstrom": 0.303, "dopants": {"Dy": {"effective_coordination_number": 5.86, "oxygen_bond_angstrom": 2.274, "share_of_its_oxygens_on_Si": 0.17, "share_of_its_oxygens_on_Hf": 0.83}, "Lu": {"effective_coordination_number": 4.91, "oxygen_bond_angstrom": 2.166, "share_of_its_oxygens_on_Si": 0.33, "share_of_its_oxygens_on_Hf": 0.74}}, "Si_O_Si_bridges": 42, "oxygens_on_one_Si": 12, "O_O_bonds": 0}, "structure_from_the_learned_potentials": {"cell_angstrom": [10.5, 10.5, 29.0], "elements": "O O O O Si O Si O O O O O Si O O Si Si Si O Si Si O O O Si O Si O O Si O O O Si O O O O O Si Si O O Si O O O O O Si Si O O O O O O Si Si O Si O O O Si Si O O Si O O Si O O Hf Hf O O O O O O O O O Hf Hf O Hf O Hf Hf Hf Hf O O Hf O Hf O O O O O O O O Hf Hf O Hf Hf Hf O O O Hf O O O O O O Hf O Hf O O O O O O Hf Hf O O O Hf O O O O Hf Hf O O O O Lu O Lu O Dy Lu O O O O Lu Dy Lu O O Lu", "tags": "10110000110111101011100100001110110111110001000101110100000011100101001011211212112221121211122221221211121222221122222121121111121221211112221211111111111111111111", "positions_angstrom": [[4.051, 8.744, 9.643], [8.443, 6.073, 7.811], [5.72, 3.7, 12.032], [4.886, 10.474, 11.528], [9.724, 2.888, 8.293], [2.887, 0.908, 7.997], [4.263, 3.494, 6.965], [10.034, 6.24, 5.801], [1.025, 9.304, 9.919], [4.118, 1.394, 13.342], [4.219, 4.968, 6.298], [9.843, 6.584, 10.205], [3.734, 1.715, 9.122], [4.482, 6.472, 10.811], [0.66, 5.508, 12.195], [7.697, 0.242, 5.822], [3.528, 0.799, 11.938], [8.454, 5.959, 6.178], [0.28, 8.929, 16.813], [0.678, 3.95, 12.729], [5.08, 6.79, 12.314], [3.634, 6.554, 8.16], [2.22, 6.694, 5.995], [1.456, 10.341, 18.582], [1.938, 1.7, 6.911], [7.77, 4.581, 5.588], [6.352, 8.117, 6.082], [4.83, 7.526, 5.938], [7.682, 4.945, 10.18], [1.81, 9.352, 17.306], [8.066, 1.455, 11.616], [3.028, 2.708, 6.209], [8.928, 8.866, 9.018], [8.949, 5.535, 9.293], [8.655, 2.882, 7.105], [9.455, 1.865, 9.521], [6.608, 6.226, 12.212], [4.346, 5.848, 13.476], [3.158, 1.752, 10.656], [9.553, 1.67, 11.136], [7.491, 9.409, 8.465], [9.236, 10.458, 5.379], [0.541, 7.594, 7.896], [0.932, 9.653, 11.499], [6.641, 9.567, 5.35], [3.904, 3.24, 8.557], [10.012, 4.357, 8.927], [6.682, 9.523, 9.857], [6.643, 8.289, 7.665], [3.537, 7.17, 9.688], [6.98, 4.73, 11.676], [2.32, 10.214, 12.14], [7.672, 0.173, 7.456], [0.548, 8.148, 12.101], [0.144, 10.117, 7.664], [0.609, 8.67, 5.495], [5.844, 3.1, 6.794], [0.024, 8.908, 8.744], [0.727, 7.261, 6.296], [7.322, 1.73, 5.27], [0.668, 6.755, 11.164], [2.138, 3.383, 12.905], [2.031, 6.872, 10.282], [1.306, 0.767, 5.739], [0.179, 10.134, 6.033], [5.14, 9.91, 10.023], [0.671, 2.4, 7.712], [8.065, 4.116, 12.703], [3.73, 6.478, 6.562], [7.495, 7.1, 5.536], [5.045, 0.771, 9.132], [7.357, 3.101, 6.177], [5.797, 7.579, 18.524], [4.239, 5.921, 17.276], [7.424, 7.144, 23.302], [8.524, 3.599, 18.844], [4.945, 8.264, 12.843], [8.572, 1.894, 23.73], [2.707, 10.226, 16.297], [8.898, 3.645, 21.917], [5.357, 0.623, 16.117], [7.77, 2.582, 14.968], [3.322, 5.39, 23.727], [0.924, 3.641, 21.724], [0.885, 8.893, 23.682], [2.97, 0.428, 19.911], [9.058, 9.308, 18.282], [8.573, 8.892, 23.73], [3.093, 3.709, 19.823], [6.173, 3.646, 21.717], [3.844, 6.873, 18.992], [7.363, 1.032, 16.151], [0.38, 6.634, 18.828], [7.424, 3.644, 23.303], [3.328, 8.897, 23.726], [6.132, 8.895, 23.671], [4.764, 8.896, 22.196], [2.242, 7.691, 14.936], [10.016, 8.894, 22.208], [3.327, 1.894, 23.726], [7.013, 0.15, 14.294], [3.643, 3.644, 21.909], [8.721, 7.345, 17.887], [1.862, 2.137, 19.572], [2.06, 5.544, 19.284], [3.648, 7.145, 21.917], [7.174, 9.517, 17.191], [4.763, 1.896, 22.196], [7.427, 0.143, 23.303], [0.883, 1.896, 23.684], [10.015, 1.895, 22.209], [2.177, 3.643, 23.306], [5.862, 9.539, 18.803], [4.243, 1.961, 20.26], [8.896, 7.147, 21.911], [6.127, 5.395, 23.674], [2.177, 7.144, 23.307], [6.174, 7.143, 21.715], [0.926, 7.147, 21.723], [4.505, 5.316, 20.087], [3.647, 0.147, 21.91], [9.88, 3.596, 17.387], [7.049, 2.631, 17.662], [2.182, 0.144, 23.308], [4.266, 0.359, 18.382], [3.773, 6.635, 15.306], [6.548, 5.322, 15.881], [7.002, 4.987, 18.742], [4.232, 8.925, 20.038], [0.88, 5.398, 23.675], [2.702, 4.831, 15.26], [8.57, 5.397, 23.726], [4.761, 5.394, 22.198], [1.063, 4.163, 16.047], [6.131, 1.897, 23.67], [0.538, 5.997, 16.852], [9.57, 5.423, 19.816], [5.64, 4.194, 17.262], [10.239, 8.385, 19.702], [8.9, 0.144, 21.917], [0.926, 0.143, 21.727], [6.175, 0.143, 21.717], [3.746, 1.579, 16.758], [10.011, 5.397, 22.202], [4.751, 3.1, 15.684], [10.33, 2.951, 11.793], [9.139, 0.612, 17.282], [9.488, 2.17, 19.811], [3.998, 3.699, 13.675], [2.336, 7.964, 18.044], [7.085, 7.364, 16.328], [10.351, 0.321, 11.626], [8.322, 4.706, 14.693], [0.311, 1.696, 18.138], [1.766, 2.378, 16.586], [5.214, 8.049, 15.563], [3.967, 3.255, 18.085], [0.032, 4.138, 14.304], [0.209, 7.459, 15.309], [7.598, 6.812, 19.83], [5.087, 9.794, 14.303], [7.599, 9.216, 19.726], [8.706, 6.891, 14.997], [6.885, 2.017, 13.081]]}, "structure_after_r2SCAN": {"cell_angstrom": [10.5, 10.5, 29.0], "elements": "O O O O Si O Si O O O O O Si O O Si Si Si O Si Si O O O Si O Si O O Si O O O Si O O O O O Si Si O O Si O O O O O Si Si O O O O O O Si Si O Si O O O Si Si O O Si O O Si O O Hf Hf O O O O O O O O O Hf Hf O Hf O Hf Hf Hf Hf O O Hf O Hf O O O O O O O O Hf Hf O Hf Hf Hf O O O Hf O O O O O O Hf O Hf O O O O O O Hf Hf O O O Hf O O O O Hf Hf O O O O Lu O Lu O Dy Lu O O O O Lu Dy Lu O O Lu", "tags": "10110000110111101011100100001110110111110001000101110100000011100101001011211212112221121211122221221211121222221122222121121111121221211112221211111111111111111111", "positions_angstrom": [[4.021, 8.775, 9.642], [8.443, 6.073, 7.811], [5.726, 3.736, 11.878], [4.811, 10.522, 11.531], [9.724, 2.888, 8.293], [2.887, 0.908, 7.997], [4.263, 3.494, 6.965], [10.034, 6.24, 5.801], [1.002, 9.285, 9.937], [3.912, 1.409, 13.322], [4.219, 4.968, 6.298], [9.845, 6.615, 10.156], [3.723, 1.718, 9.11], [4.532, 6.434, 10.672], [0.593, 5.535, 12.161], [7.697, 0.242, 5.822], [3.412, 0.803, 11.903], [8.454, 5.959, 6.178], [0.236, 8.928, 16.255], [0.711, 3.93, 12.544], [5.146, 6.788, 12.145], [3.634, 6.554, 8.16], [2.22, 6.694, 5.995], [1.305, 10.339, 18.064], [1.938, 1.7, 6.911], [7.77, 4.581, 5.588], [6.352, 8.117, 6.082], [4.83, 7.526, 5.938], [7.707, 4.917, 10.113], [1.751, 9.355, 16.8], [8.016, 1.411, 11.473], [3.028, 2.708, 6.209], [8.928, 8.874, 9.021], [8.959, 5.538, 9.268], [8.655, 2.882, 7.105], [9.465, 1.809, 9.462], [6.678, 6.274, 12.06], [4.42, 5.848, 13.288], [3.054, 1.703, 10.599], [9.518, 1.637, 11.071], [7.491, 9.409, 8.465], [9.236, 10.458, 5.379], [0.541, 7.594, 7.896], [0.876, 9.641, 11.503], [6.641, 9.567, 5.35], [3.904, 3.24, 8.557], [10.012, 4.357, 8.927], [6.66, 9.525, 9.855], [6.643, 8.289, 7.665], [3.535, 7.192, 9.658], [7.016, 4.753, 11.606], [2.266, 10.164, 12.144], [7.672, 0.173, 7.456], [0.475, 8.137, 12.118], [0.144, 10.117, 7.664], [0.609, 8.67, 5.495], [5.844, 3.1, 6.794], [0.024, 8.908, 8.744], [0.727, 7.261, 6.296], [7.322, 1.73, 5.27], [0.651, 6.763, 11.122], [2.212, 3.456, 12.495], [2.044, 6.908, 10.307], [1.306, 0.767, 5.739], [0.179, 10.134, 6.033], [5.123, 9.926, 10.037], [0.671, 2.4, 7.712], [8.057, 4.123, 12.655], [3.73, 6.478, 6.562], [7.495, 7.1, 5.536], [5.046, 0.796, 9.152], [7.357, 3.101, 6.177], [5.739, 7.555, 18.002], [4.185, 5.865, 16.95], [7.362, 7.158, 22.829], [8.499, 3.658, 18.593], [4.984, 8.277, 12.615], [8.51, 1.908, 23.256], [2.712, 10.198, 15.792], [8.836, 3.659, 21.444], [5.423, 0.389, 16.241], [7.976, 2.43, 14.692], [3.259, 5.404, 23.254], [0.862, 3.655, 21.251], [0.823, 8.907, 23.209], [2.762, 0.446, 19.524], [9.004, 9.313, 17.788], [8.511, 8.906, 23.257], [2.979, 3.712, 19.391], [6.11, 3.66, 21.244], [3.784, 6.92, 18.616], [7.334, 1.022, 15.896], [0.267, 6.668, 18.341], [7.362, 3.658, 22.83], [3.265, 8.912, 23.253], [6.069, 8.909, 23.198], [4.701, 8.91, 21.723], [2.266, 7.687, 14.544], [9.953, 8.908, 21.734], [3.264, 1.908, 23.253], [6.727, 0.231, 14.058], [3.581, 3.658, 21.436], [8.723, 7.273, 17.465], [1.723, 2.15, 19.182], [1.93, 5.502, 18.768], [3.586, 7.159, 21.444], [7.354, 9.371, 16.517], [4.701, 1.91, 21.723], [7.365, 0.157, 22.83], [0.82, 1.91, 23.211], [9.953, 1.909, 21.736], [2.115, 3.657, 22.834], [5.679, 9.551, 17.986], [4.101, 1.961, 19.812], [8.834, 7.161, 21.438], [6.065, 5.409, 23.201], [2.115, 7.158, 22.834], [6.112, 7.157, 21.242], [0.864, 7.161, 21.25], [4.394, 5.304, 19.635], [3.585, 0.161, 21.437], [9.819, 3.692, 17.058], [7.065, 2.66, 17.365], [2.12, 0.158, 22.835], [3.938, 0.332, 17.992], [3.737, 6.613, 15.059], [6.57, 5.215, 15.6], [6.937, 5.009, 18.457], [4.222, 8.89, 19.541], [0.817, 5.412, 23.202], [2.797, 4.736, 14.972], [8.507, 5.411, 23.253], [4.698, 5.408, 21.725], [1.146, 4.225, 15.834], [6.069, 1.911, 23.197], [0.492, 6.073, 16.361], [9.516, 5.456, 19.42], [5.632, 4.197, 17.024], [10.087, 8.398, 19.289], [8.838, 0.158, 21.444], [0.863, 0.157, 21.254], [6.112, 0.157, 21.244], [3.69, 1.578, 16.372], [9.949, 5.411, 21.729], [4.938, 2.903, 15.357], [10.286, 2.937, 11.681], [9.097, 0.648, 16.918], [9.455, 2.162, 19.444], [4.017, 3.7, 13.438], [2.284, 7.985, 17.58], [7.127, 7.299, 15.866], [10.301, 0.304, 11.641], [8.481, 4.544, 14.678], [0.23, 1.734, 17.724], [1.734, 2.358, 16.266], [5.148, 8.039, 15.338], [3.887, 3.235, 17.655], [0.153, 4.01, 14.124], [0.201, 7.486, 14.677], [7.525, 6.942, 19.372], [4.885, 9.76, 14.098], [7.39, 9.343, 19.057], [8.722, 6.767, 14.584], [6.853, 2.046, 12.923]]}, "notes_on_the_results": {"known_limit": "Where our DFT code holds a lanthanide's 4f shell in the core, it uses pslibrary's PAW files with an added f projector. That projector was set by agreement with VASP, so a repeat in VASP isn't wholly independent. "}, "run_times": ["melt and quench of 2 cells with the learned potential PET-MAD, 64 runs (164 atoms): 2,667 to 5,602 s each on 4 vCPUs (AMD EPYC, Intel Xeon).", "r²SCAN relaxation in our DFT code, 127 runs (164 atoms): 112 to 2,844 s each on 16 vCPUs (AMD EPYC, Intel Xeon).", "HSE06 single point in our DFT code, 4 runs (164 atoms): 563 to 2,771 s each on 16 vCPUs (AMD EPYC, Intel Xeon)."]}